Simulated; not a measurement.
{"formula": "BaCuB2O5", "space_group": "C2", "property": "the electronic and static permittivities, Born charges and optical vibrations at Γ", "method": {"name": "the dielectric response, starting from the crystal as relaxed in B3LYP", "program": "our DFT code", "run_in": "B3LYP", "as_run": ["Our DFT code calculated the response to a field and the vibrations at Γ by perturbation theory in B3LYP, for the relaxed crystal, in its magnetic order. The force constants come from a coarser k-mesh than usual, on which soft polar vibrations come out too soft."], "by_quantity": ["birefringence: B3LYP, of the electrons alone, at long wavelengths; in size", "refractive index: B3LYP, of the electrons alone, at long wavelengths"], "in_general": "Perturbation theory gives the electronic permittivity and, except in most magnets, the Born charges. Where it can't take the ground state's functional, another stands in. Harmonic vibrations give the ions' part. Against measurements, r²SCAN's electronic permittivity was typically 5% off (HSE06's 2%), at worst 31% high or 66% low, and the top frequency 3%. Across 120 crystals, r²SCAN's static permittivity was typically 4% off below 20, and 21% above. Our DFT code gives the electrons' response and force constants. A repeat uses VASP. Our own scripts take slopes where runs give only forces or Berry phases, impose symmetry and sum rules, find the modes, and apply Gonze and Lee's formulas."}, "notes": ["Our DFT code calculated the response to a field and the vibrations at Γ by perturbation theory in B3LYP, for the relaxed crystal, in its magnetic order. The force constants come from a coarser k-mesh than usual, on which soft polar vibrations come out too soft."], "structure": {"cell": {"a": 6.513, "b": 9.264, "c": 4.128, "beta": 96.38}, "sites": [["Ba", "2a", 0, 0, 0], ["Cu", "2b", 0, 0.5876, 0.5], ["B", "4c", 0.1794, 0.304, 0.4076], ["O", "2b", 0, 0.2364, 0.5], ["O", "4c", 0.1889, 0.7227, 0.7455], ["O", "4c", 0.2165, 0.4465, 0.469]], "relaxed_in": "B3LYP", "starting_structure": "a measured one from the Crystallography Open Database"}, "values": {"electronic_permittivity": 2.93, "static_permittivity": 8.3, "refractive_index": 1.713, "birefringence": 0.214, "lowest_optical_vibration_at_Γ_in_cm⁻¹": 86, "highest_vibration_at_Γ_without_the_longitudinal_shift_in_cm⁻¹": 1351, "highest_vibration_at_Γ_with_the_longitudinal_shift_in_cm⁻¹": 1469}, "notes_on_the_results": {"notes": ["Electronic permittivity ε∞, with the ions held: 3.24 along b, and from 2.51 to 3.05 in the plane of a and c, with a mean of 2.93. Well below the gap and above the vibrations, the mean gives a refractive index of 1.713, and the birefringence is 0.214.", "Born charges in e, as means over directions: Ba +2.63 (principal values +2.45, +2.55 and +2.89), Cu +1.93 (principal values +0.93, +2.37 and +2.48), B +2.15 (principal values +0.50, +2.68 and +3.26), O1 −1.70 (principal values −2.80, −1.56 and −0.75), O2 −1.82 (principal values −2.82, −1.42 and −1.21), O3 −1.76 (principal values −2.59, −1.57 and −1.11).", "Static permittivity, with the ions free and the cell held: 10.0 along b, and from 6.79 to 8.11 in the plane of a and c, with a mean of 8.30. Of the 5.37 that the ions add to the mean, 1.43 comes from the vibration at 86 cm⁻¹ (kinetic energy 53% Ba, 22% Cu and 20% O), 0.94 from that at 96 cm⁻¹ (52% Ba, 31% Cu and 15% O) and 0.53 from that at 126 cm⁻¹ (36% Ba, 31% Cu and 29% O). The polar vibrations' mean frequency, weighted by what each adds and taken over inverse squares, is 119 cm⁻¹.", "Optical vibrations at Γ, without the longitudinal shift, run from 86 to 1351 cm⁻¹, and number 24. The lowest one's kinetic energy is 53% Ba, 22% Cu and 20% O, and the highest one's 75% B and 24% O. With the field that a long polar wave brings, the highest frequency in any direction is 1469 cm⁻¹."]}, "run_times": {"this_calculation": ["Our DFT code, B3LYP DFPT Γ-point phonons with their ground state (9 atoms, 30 k-points, spin-polarised): 24 min on 16 vCPUs (AMD EPYC).", "Our DFT code, B3LYP single point (9 atoms, 45 k-points, spin-polarised): 51 s on 16 vCPUs (AMD EPYC).", "Our DFT code, B3LYP DFPT permittivity and Born charges with their ground state (9 atoms, 45 k-points, spin-polarised): 6.3 min on 16 vCPUs (AMD EPYC).", "Together these used 8.4 vCPU-hours."]}}